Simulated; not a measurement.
{"step": "Si(CH3)2* → SiCH3* + CH3*", "face": "Ni(111)", "about": "Part of a network of reactions for the thermal atomic layer deposition of Ni on itself. The slab was cut from the crystal at rev-vdW-DF2's lattice (a = 3.497 Å), and is 6.1 Å thick, with its lowest 50% of atoms held. It's a magnet in rev-vdW-DF2, with up to 0.7 μB on an atom, and the learned potentials that proposed its structures take no spin. In rev-vdW-DF2's tests of this slab with Cl, CO and an adatom, a finer k-mesh than the energies' moved an energy of adsorption by up to 0.01 eV (0.8%), a wider cell (where the site was the same) by 0.007 eV (0.4%), and more held layers by 0.01 eV (0.6%), where the percentages are of those energies' mean size. r²SCAN+rVV10 makes the clean slab a stronger magnet than rev-vdW-DF2 does (0.81 μB an atom against 0.65), and can stand apart on it: counted from CH₄ and H₂, it puts a C atom 0.48 eV higher, against at most 0.13 on the pure metals without spin.", "method": "Plane-wave PAW DFT in our DFT code. rev-vdW-DF2 made the structures and vibrations, from starts that learned potentials proposed, and r²SCAN+rVV10, optB88-vdW and RPBE are single points on those structures. optB88-vdW is close kin to rev-vdW-DF2, so their agreement shows little, and RPBE has no dispersion, so it binds large fragments too weakly. A star marks what is adsorbed. Each fragment is alone in its cell on a clean face, where a film that grows is crowded and rough. Energies are electronic, with no zero-point energy unless they say so. The slab is Ni64, with its lowest 32 atoms held, in a cell of 0.85 nm² by 22.5 Å, with a dipole correction. Its k-mesh is 2×2 shifted for structures and 3×3 shifted for energies, which are extrapolated from a Gaussian smearing of 0.2 eV. Each energy had a search for lower electronic states. rev-vdW-DF2's also tested for a magnet, and the other methods have spin only where it found one. Wavenumbers are with the slab held still, so by the reduced mass the stretch of a bond to one of its atoms is too low, by up to about half where that atom is much the lighter. Reactants and products are each at their lowest found, and apart, from runs that aren't among those timed here. Atoms count as bonded within 1.22 times the sum of their covalent radii plus 0.1 Å, and hollows of different stacking aren't told apart.", "search": "The learned potential PET-MAD began 18 scans and 40 guesses with the bonds half made, and refined the lowest, which it also tried at 24 other places. Another learned potential climbed from 32 copies of the lowest tops. DFT tried 2 of the lowest paths, and a lower one may exist. Moves between sites and conformers are taken to be faster than the step. One calculator jumped between all these structures, which is the likely cause of any warning on its trajectory's energy.", "known_errors": ["Against 15 barriers of small molecules on Ru, Rh, Ir and NiAl, derived from measurements (three are those of functionals that match molecular beams, one of them RPBE), the mean absolute error was 0.41 eV (46% of the mean size) in rev-vdW-DF2, 0.50 (55%) in r²SCAN+rVV10, 0.35 (39%) in optB88-vdW and 0.16 (18%) in RPBE. On average rev-vdW-DF2 put the 7 from the gas 0.56 eV (77%) too low, the 5 splittings on the surface 0.29 eV (31%) too low and the 3 recombinations 0.28 eV (22%) too high. In rev-vdW-DF2, 29 differences between them of over 0.2 eV (0.87 on average) were 58% off, and 86% had the right sign. So rev-vdW-DF2 missed our pass mark (0.2 eV and 25%, with differences under 50% off and 85% right in sign). RPBE met it. Trends between faces are barely tested. No measured case had a halogen, a precursor or a large ligand, or was on Mo or a silicide.", "A random 162 steps were searched again on PET-MAD alone, about three times as hard and from another seed. In rev-vdW-DF2 its top was over 0.1 eV lower (about 14% of a typical barrier) in 24, and that much higher in 11. Only 10 of the lower ones were converged saddles that lead to the products, and those were at most 0.5 eV lower.", "As a test of the program alone, VASP made r²SCAN+rVV10 single points on the same structures for 1099 steps of smaller fragments without spin. Its barriers differed from our DFT code's by a mean 0.004 eV (0.6% of their mean size), and by at most 0.03."], "outcome": "The top is a saddle that was converged on DFT's forces, with a negative curvature along its mode. DFT relaxations from its two sides gave the structures before and after it. Those could stop at 0.05 eV/Å, so either may be a shelf and no true minimum.", "top_above_the_reactants_eV": {"rev-vdW-DF2": 0.48, "r²SCAN+rVV10": 0.54, "optB88-vdW": 0.54, "RPBE": 0.63, "range": "0.15 eV, 27% of their mean size (0.06 eV without RPBE)"}, "reaction_energy_eV": {"rev-vdW-DF2": -0.15, "r²SCAN+rVV10": -0.16, "optB88-vdW": -0.02, "RPBE": 0.11, "range": "0.27 eV, 245% of their mean size (0.14 eV without RPBE)", "signs": "differ, but only by RPBE's"}, "rates": {"about": "By transition-state theory, at kT/h over the highest in free energy of the top and the two sides, with no tunnelling, diffusion or count of equivalent paths. Where two fragments meet, a constant is per site, and is to be multiplied by both coverages. The adsorbate's atoms vibrate harmonically on a rigid slab, with imaginary modes and those under 50 cm⁻¹ raised to that, which understates the entropy of what is loosely bound.", "°C": [200, 300, 400], "forward": {"rev-vdW-DF2_zero_point_change_to_the_top_eV": -0.02, "rev-vdW-DF2_prefactor_over_the_top_at_300_°C_per_s": "1.9e+12", "log10_rate_constant_per_s": {"rev-vdW-DF2": [7.4, 8.2, 8.9], "r²SCAN+rVV10": [6.8, 7.7, 8.4], "optB88-vdW": [6.7, 7.7, 8.4], "RPBE": [5.8, 6.9, 7.7], "range": [1.6, 1.3, 1.2], "range_without_RPBE": [0.7, 0.5, 0.5]}}, "backward": {"rev-vdW-DF2_zero_point_change_to_the_top_eV": 0.04, "rev-vdW-DF2_prefactor_over_the_top_at_300_°C_per_s": "5.2e+12", "log10_rate_constant_per_s": {"rev-vdW-DF2": [5.6, 6.8, 7.7], "r²SCAN+rVV10": [4.8, 6.2, 7.2], "optB88-vdW": [6.3, 7.4, 8.2], "RPBE": [6.7, 7.8, 8.5], "range": [1.9, 1.6, 1.3], "range_without_RPBE": [1.5, 1.2, 1.0]}}}, "in_rev-vdW-DF2": {"apart": {"Si(CH3)2*": "Si to 3 Ni", "CH3*": "C to 3 Ni", "SiCH3*": "Si to 3 Ni"}, "along_the_path": {"before": {"eV_against_the_top_on_the_structures_mesh": -0.49, "parting_C1–Si5_Å": 1.89, "bonded": "Si to 3 Ni"}, "top": {"eV_against_the_top_on_the_structures_mesh": 0.0, "parting_C1–Si5_Å": 2.41, "bonded": "C to 1 Ni; Si to 3 Ni"}, "after": {"eV_against_the_top_on_the_structures_mesh": -0.48, "parting_C1–Si5_Å": 3.91, "bonded": "C to 3 Ni; Si to 3 Ni"}}, "at_the_top": {"bonds_to_the_slab_Å": {"C1–Ni(s)": [2.05], "Si5–Ni(s)": [2.17, 2.17, 2.23]}, "own_bonds_Å": {"C1–H2": 1.1, "C1–H3": 1.1, "C1–H4": 1.11, "C1–Si5": 2.41, "Si5–C6": 1.87, "C6–H7": 1.1, "C6–H8": 1.1, "C6–H9": 1.1}, "bader_charge_e": 0.54, "bader_charges_e": {"C1": -0.33, "H2": 0.01, "H3": 0.01, "H4": 0.02, "Si5": 1.43, "C6": -0.73, "H7": 0.03, "H8": 0.04, "H9": 0.03}, "work_function_eV": {"clean": 5.33, "with_it": 4.4}, "d_band_centre_of_the_bonded_atoms_when_clean_eV": -1.46, "moment_of_the_cell_μB": {"clean": 41.45, "with_it": 39.92}, "largest_move_of_a_slab_atom_Å": 0.29, "wavenumbers_cm-1": "139i 55 91 115 140 197 210 229 311 389 579 702 713 723 769 1159 1219 1372 1378 1390 1401 2837 2942 2945 3008 3027 3032", "structure_Å": "C1 0.00 0.00 2.25; H2 0.69 -0.61 2.86; H3 -0.36 0.87 2.82; H4 -0.89 -0.64 2.08; Si5 1.98 1.23 1.65; C6 2.40 1.50 3.46; H7 2.61 0.55 3.96; H8 3.30 2.13 3.50; H9 1.58 2.02 3.98; Ni(s) 0.46 0.35 0.28; Ni(s) 3.04 0.32 -0.01; Ni(s) 1.72 2.60 -0.01"}}, "run_times": ["a search for a fragment's poses with the learned potential PET-MAD (73 atoms): 355 s on 16 vCPUs (Intel Xeon).", "a search for a step's saddles with the learned potential PET-MAD (73 atoms): 1,126 s on 16 vCPUs (Intel Xeon).", "rev-vdW-DF2 search for a saddle and its ends in our DFT code, with the learned potential PET-MAD choosing the steps (73 atoms): 852 s on 16 vCPUs (AMD EPYC).", "rev-vdW-DF2 relaxation of a slab in our DFT code (64 atoms): 78 s on 16 vCPUs (AMD EPYC).", "rev-vdW-DF2 single point on a slab in our DFT code, with a search for lower electronic states, 3 runs (64 to 73 atoms): 145 to 168 s each on 16 vCPUs (AMD EPYC, Intel Xeon).", "r²SCAN+rVV10 single point on a slab in our DFT code, with a search for lower electronic states, 2 runs (64 to 73 atoms): 550 to 669 s each on 16 vCPUs (Intel Xeon).", "optB88-vdW single point on a slab in our DFT code, with a search for lower electronic states, 2 runs (64 to 73 atoms): 158 to 413 s each on 16 vCPUs (AMD EPYC, Intel Xeon).", "RPBE single point on a slab in our DFT code, with a search for lower electronic states, 2 runs (64 to 73 atoms): 181 to 316 s each on 16 vCPUs (AMD EPYC, Intel Xeon).", "searches for saddles and their ends with a learned potential, and not DFT (73 atoms): 15 s on one shared H100.", "rev-vdW-DF2 force constants of an adsorbate by finite differences in our DFT code, 2 runs (73 atoms): 401 to 1,130 s each on 16 vCPUs (AMD EPYC, Intel Xeon)."]}